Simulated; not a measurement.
{"formula": "ZrMnSi2", "space_group": "Immm", "property": "electric field gradients and quadrupole couplings", "method": {"name": "r²SCAN", "program": "dft", "known_error": "In our tests on 74 crystals, none a known magnet or with a U, 83 quadrupole couplings lay typically 10% from the measured ones, but small ones can be far off, and in four salts with nearly degenerate d orbitals Fe's Mössbauer splittings were mostly 1.6 to 3 times too large."}, "notes": ["The gradients are for atoms at rest. Vzz is the tensor's principal value of largest size. A coupling is the size of eQVzz/h, for the isotope's tabulated quadrupole moment Q (Stone, IAEA, INDC(NDS)-0833, 2021). A site's number counts its element's sites in the structure's order.", "The gradients are those of the magnetic state, whose order, uneven filling of the orbitals or slight distortion can give a site a gradient or an asymmetry that the structure's symmetry forbids. Where it makes a site's atoms differ, the largest is given. An NQR line leaves out the hyperfine field of that order, which would split it.", "The remaining notes are on the crystal's structure and ground state.", "r²SCAN can give a metal moments that are too large, or that the real one lacks, and can choose the wrong order."], "caution": "Some of these results are doubtful; see the notes after them.", "structure": {"cell": {"a": 5.163, "b": 7.913, "c": 17.412}, "sites": [["Zr", "4i", 0, 0, 0.1408], ["Zr", "8l", 0, 0.2571, 0.4055], ["Mn", "4g", 0, 0.2518, 0], ["Mn", "8k", 0.25, 0.25, 0.25], ["Si", "4e", 0.2593, 0, 0], ["Si", "4f", 0.2601, 0.5, 0], ["Si", "4i", 0, 0, 0.2977], ["Si", "4j", 0.5, 0, 0.2117], ["Si", "8l", 0, 0.3518, 0.1384]], "relaxed_in": "r²SCAN", "starting_structure": "a measured one from the Crystallography Open Database"}, "values": {"sites": {"Zr1": {"Vzz_1e21_V_per_m2": -1.04, "asymmetry": 0.82, "isotope": "91Zr", "quadrupole_coupling_size_MHz": 4.41, "highest_NQR_line_MHz": 1.2}, "Zr2": {"Vzz_1e21_V_per_m2": 6.47, "asymmetry": 0.2, "isotope": "91Zr", "quadrupole_coupling_size_MHz": 27.5, "highest_NQR_line_MHz": 8.2}, "Mn1": {"Vzz_1e21_V_per_m2": -1.84, "asymmetry": 0.94, "Vzz_axis": "along b", "isotope": "55Mn", "quadrupole_coupling_size_MHz": 14.7, "highest_NQR_line_MHz": 3.92}, "Mn2": {"Vzz_1e21_V_per_m2": -2.36, "asymmetry": 0.82, "Vzz_axis": "at 53° to its shortest bond (to Si)", "isotope": "55Mn", "quadrupole_coupling_size_MHz": 18.8, "highest_NQR_line_MHz": 5.13}, "Si1": {"Vzz_1e21_V_per_m2": 3.77, "asymmetry": 0.53}, "Si2": {"Vzz_1e21_V_per_m2": -5.25, "asymmetry": 0.43}, "Si3": {"Vzz_1e21_V_per_m2": 5.98, "asymmetry": 0.44}, "Si4": {"Vzz_1e21_V_per_m2": -4.05, "asymmetry": 0.62}, "Si5": {"Vzz_1e21_V_per_m2": -3.17, "asymmetry": 0.03}}}, "ground_state": {"method": "r²SCAN", "program": "dft", "energy_above_hull_meV_per_atom": 8, "magnetic_order": "antiferromagnetic"}, "notes_on_the_results": {"notes": ["By Löwdin's projections, Mn1's d orbitals hold 5.92 electrons, and dxy + dx²−y² − (dxz + dyz)/2 − dz² is −0.10, with z along the axis of Vzz; Mn2's d orbitals hold 5.94 electrons, and dxy + dx²−y² − (dxz + dyz)/2 − dz² is −0.03, with z along the axis of Vzz. These counts move charge from anions to cations, so they compare only between sites with like neighbours, and to about 0.03 electron. A positive imbalance makes Vzz more positive, but uneven p orbitals, which aren't counted, often outweigh it.", "At Zr1, Zr2, Si1, Si2, Si3, Si4 and Si5, a coarser mesh of k-points may change the gradient by up to a quarter, or by 0.04 × 10²¹ V/m² where it is small.", "Where the asymmetry is near 1, Vzz's sign and axis say little."]}, "run_times": {"this_property": ["r²SCAN single point with electric field gradients, 2 runs (48 atoms, spin-polarised): 71 s (80 k-points) and 82 s (140 k-points) on 16 vCPUs (AMD EPYC).", "r²SCAN single point (48 atoms, 140 k-points, spin-polarised): 2.7 min on 16 vCPUs (AMD EPYC).", "Together these used 84 vCPU-minutes."]}}